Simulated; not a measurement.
{"material": "Pm-3m Ti₃AlN(110) on Im-3m Nb(110)", "family": "joints between two conductors", "design": {"substrate": "Nb", "film": "Ti3AlN", "fit": 1}, "method": "One abrupt interface between two stoichiometric slabs in vacuum, at 0 K, with the film strained to the substrate. Indices are on the axes of each space group's standard setting. Each crystal was relaxed beforehand in r²SCAN+rVV10 in VASP. The learned potential PET-MAD ranked its faces and endings, and with D3 chose the arrangement, and but for magnetic metals and some other magnets set the film's thinning and inner displacements and each slab's far face, which DFT holds as they are. r²SCAN+rVV10 in our DFT code (PAW, 480 eV, dipole correction) relaxed up to 6 Å on each side of the interface, and the same atoms of each slab alone, for up to three pairs of endings. The values are those of the pair with the highest work of separation less the cost of its two cuts, which is the potential's less what the bare slabs gain in DFT.", "check_against_measurements": {"summary": "The works were compared with published values for 30 pairs. The 6 pairs of solid elements, whose values rest on estimated surface energies, were 0.27 J/m² off (root mean square), but the 24 of a metal on a carbide, nitride or boride, mostly measured as liquid drops and then raised by 28% (the median by which the solid metals' calculated surface energies exceed their liquids' measured surface tensions), were 1.3 J/m² too high on average, and their differences hardly beat predicting none (1.15 against 1.26 J/m²). The work functions of 41 faces, nearly all of elements, were 0.31 eV off, and 0.11 eV too low on average. Works between other compounds, and the distance, are unchecked. About a fifth of the library was added after this comparison: most of its magnets, ordered alloys and semimetals, every crystal of over 24 atoms, and those with Pr, Nd or a noble gas.", "properties": {"work of separation": {"bar": "missed, with an error in a change of 1.18 J/m², against a bar of 0.45 and 1.44 for predicting no change", "least_change_taken_as_resolved": "1.45 J/m²"}, "contact potential": {"bar": "missed, with an error in a change of 0.41 eV, against a bar of 0.30 and 0.82 for predicting no change", "least_change_taken_as_resolved": "0.45 eV"}}}, "warnings": ["Nothing tests how far the two crystals would react in time, or whether this interface could be grown. Other faces, endings or oxygen contents can give very different values."], "substrate": {"formula": "Nb", "space_group": "Im-3m", "lattice_lengths_A": [3.294, 3.294, 3.294], "face": "(110)", "cells_in_the_ending": 1, "outer_planes_before_relaxing": "Nb, Nb at 2.3 Å", "bare_work_function_eV": 4.7}, "film": {"formula": "Ti3AlN", "space_group": "Pm-3m", "lattice_lengths_A": [4.11, 4.11, 4.11], "face": "(110)", "cells_in_the_ending": 1, "outer_planes_before_relaxing": "Ti₂, TiAlN at 1.5 Å, Ti₂ at 2.9 Å", "on_the_relaxed_bare_face": "each element's outermost atom lies at a depth of 0.0 Å for Ti, 1.1 Å for Al and 1.4 Å for N", "note": "The lattice lengths are the unstrained crystal's, and the bare levels the strained film's.", "bare_work_function_eV": 4.11}, "fit": "2 cells of Ti₃AlN(110) on 6 of Nb(110), with [1-10] along [1-1-1], in 46.0 Å² and 70 atoms; the film is strained by −1.8% and −1.8% in the plane and +1.9% along its normal", "values": {"work_of_separation_J_per_m2": 4.38, "shortest_distance_across_A": 2.58, "contact_potential_eV": -0.59}, "standard_errors": {}, "definitions": {"work_of_separation_J_per_m2": "The energy to part the interface into two relaxed slabs, with the film still strained.", "shortest_distance_across_A": "The shortest distance between an atom of the substrate and one of the film.", "contact_potential_eV": "The film's work function less the substrate's, on the bare faces that join."}, "search": ["the learned potential PET-MAD, with D3's dispersion, relaxed 30 placings of 3 pairs of endings, and has a work of separation of 4.62 J/m² for this one", "Ti₃AlN ends, before relaxing and in one cell of its face, in Ti₂, TiAlN at 1.5 Å, Ti₂ at 2.9 Å"], "other_endings": ["in the same DFT with Ti₃AlN ending in TiAlN, Ti₂ at 1.5 Å, TiAlN at 2.9 Å, which ranks 0.75 J/m² behind: contact potential −1.09 eV and work of separation 3.69 J/m², with a bare work function of 3.62 eV for Ti₃AlN and N–Nb nearest across (its joined cell's furthest atom, of Nb, moved 1.06 Å)", "in the same DFT with Ti₃AlN ending in Ti, TiAlN at 1.5 Å, Ti₂ at 2.9 Å (the cut goes through a plane of Ti₂, and leaves it partly filled, with Ti), which ranks 1.09 J/m² behind: contact potential −1.70 eV and work of separation 3.33 J/m², with a bare work function of 3.00 eV for Ti₃AlN and N–Nb nearest across (its joined cell's furthest atom, of Nb, moved 0.80 Å)"], "bonding": "shortest distance across 2.58 Å (Ti–Nb, the film's atom first); contacts within 1.17 times their covalent radii and 0.7 Å of both atoms' shortest: Ti–Nb 30.4 per nm² at 2.58–3.24 Å, Al–Nb 4.3 per nm² at 3.06–3.09 Å", "structure": {"cell_A": [[-5.706, 0.0, 0.0], [0.0, -8.069, 0.0], [0.0, 0.0, 35.84]], "symbols": "Nb Nb Nb Nb Nb Nb Nb Nb Nb Nb Nb Nb Nb Nb Nb Nb Nb Nb Nb Nb Nb Nb Nb Nb Nb Nb Nb Nb Nb Nb Ti Al N Ti Ti Ti Al N Ti Ti Ti Al N Ti Ti Ti Al N Ti Ti Ti Al N Ti Ti Ti Al N Ti Ti Ti Al N Ti Ti Ti Al N Ti Ti", "substrate_atoms": 30, "positions_from_the_learned_potential_A": [[-3.81, -5.38, 7.03], [-2.86, -4.04, 9.25], [-3.8, -5.38, 11.6], [-2.83, -4.04, 13.92], [-3.79, -5.4, 16.22], [-4.76, -2.69, 7.03], [-3.81, -1.35, 9.25], [-4.75, -2.69, 11.6], [-3.8, -1.35, 13.97], [-4.65, -2.64, 16.28], [-0.95, -5.38, 7.03], [-0.0, -4.04, 9.25], [-0.95, -5.38, 11.6], [-5.68, -4.05, 13.92], [-0.94, -5.4, 16.23], [-1.9, -2.69, 7.03], [-0.95, -1.35, 9.25], [-1.9, -2.69, 11.6], [-0.95, -1.35, 13.98], [-1.8, -2.66, 16.26], [-2.86, -0.0, 7.03], [-1.9, -6.73, 9.25], [-2.85, -0.0, 11.6], [-1.92, -6.71, 13.91], [-2.96, -0.08, 16.25], [-0.0, -0.0, 7.03], [-4.76, -6.73, 9.25], [0.0, 0.0, 11.6], [-4.77, -6.72, 13.9], [-0.12, -0.06, 16.22], [-3.78, -5.44, 28.81], [-0.93, -5.44, 28.47], [-3.78, -7.46, 28.59], [-2.32, -7.46, 27.24], [-5.24, -7.46, 27.25], [-0.92, -5.44, 25.63], [-3.77, -5.44, 25.71], [-0.92, -7.46, 25.72], [-5.2, -7.46, 24.23], [-2.34, -7.46, 24.22], [-3.77, -5.44, 22.74], [-0.92, -5.44, 22.84], [-3.76, -7.48, 22.69], [-2.4, -7.78, 21.12], [-5.19, -7.77, 21.2], [-0.92, -5.44, 20.24], [-3.77, -5.45, 20.13], [-0.87, -7.49, 19.72], [-5.06, -6.98, 18.39], [-2.19, -6.83, 18.34], [-3.78, -1.41, 28.81], [-0.93, -1.41, 28.47], [-3.78, -3.42, 28.59], [-2.32, -3.43, 27.24], [-5.24, -3.43, 27.25], [-0.92, -1.41, 25.63], [-3.77, -1.41, 25.71], [-0.92, -3.42, 25.72], [-5.2, -3.42, 24.23], [-2.34, -3.43, 24.22], [-3.77, -1.41, 22.96], [-0.92, -1.41, 22.81], [-3.78, -3.4, 22.7], [-2.35, -3.12, 21.2], [-5.14, -3.1, 21.13], [-0.92, -1.41, 19.0], [-3.77, -1.4, 18.92], [-0.96, -3.39, 19.73], [-5.36, -4.04, 18.35], [-2.49, -3.9, 18.42]], "relaxed_positions_A": [[-3.81, -5.38, 7.03], [-2.86, -4.04, 9.25], [-3.8, -5.38, 11.6], [-2.84, -4.05, 13.9], [-3.8, -5.4, 16.2], [-4.76, -2.69, 7.03], [-3.81, -1.35, 9.25], [-4.75, -2.69, 11.6], [-3.8, -1.35, 13.93], [-4.69, -2.65, 16.2], [-0.95, -5.38, 7.03], [-0.0, -4.04, 9.25], [-0.95, -5.38, 11.6], [-5.69, -4.06, 13.89], [-0.95, -5.4, 16.23], [-1.9, -2.69, 7.03], [-0.95, -1.35, 9.25], [-1.9, -2.69, 11.6], [-0.95, -1.35, 13.95], [-1.84, -2.66, 16.23], [-2.86, -0.0, 7.03], [-1.9, -6.73, 9.25], [-2.85, 0.0, 11.6], [-1.92, -6.71, 13.88], [-2.94, -0.07, 16.17], [-0.0, -0.0, 7.03], [-4.76, -6.73, 9.25], [0.0, 0.0, 11.6], [-4.77, -6.71, 13.88], [-0.08, -0.06, 16.19], [-3.78, -5.44, 28.82], [-0.93, -5.44, 28.48], [-3.78, -7.46, 28.61], [-2.32, -7.46, 27.26], [-5.24, -7.46, 27.26], [-0.92, -5.44, 25.64], [-3.77, -5.44, 25.72], [-0.92, -7.46, 25.73], [-5.2, -7.46, 24.24], [-2.34, -7.46, 24.23], [-3.77, -5.44, 22.72], [-0.92, -5.44, 22.84], [-3.77, -7.48, 22.69], [-2.4, -7.81, 21.14], [-5.19, -7.81, 21.2], [-0.92, -5.44, 20.23], [-3.78, -5.44, 20.13], [-0.89, -7.48, 19.73], [-5.1, -6.97, 18.4], [-2.24, -6.85, 18.34], [-3.78, -1.41, 28.82], [-0.93, -1.41, 28.48], [-3.78, -3.43, 28.61], [-2.32, -3.43, 27.26], [-5.24, -3.43, 27.26], [-0.92, -1.41, 25.64], [-3.77, -1.41, 25.72], [-0.92, -3.42, 25.73], [-5.2, -3.43, 24.24], [-2.34, -3.43, 24.23], [-3.77, -1.41, 22.98], [-0.92, -1.41, 22.84], [-3.78, -3.41, 22.7], [-2.36, -3.07, 21.2], [-5.15, -3.08, 21.15], [-0.92, -1.41, 19.02], [-3.77, -1.4, 18.84], [-0.95, -3.4, 19.74], [-5.31, -4.02, 18.35], [-2.45, -3.9, 18.42]], "largest_force_eV_per_A": 0.031}, "run_times": ["structure search with the learned potential PET-MAD and D3 (70 atoms): 192 s on 16 vCPUs (AMD EPYC).", "r²SCAN+rVV10 relaxation of a slab in our DFT code, 7 runs (30 to 70 atoms): 32 to 305 s each on 16 vCPUs (AMD EPYC, Intel Xeon).", "r²SCAN+rVV10 single point of a slab in our DFT code, 7 runs (30 to 70 atoms): 12 to 299 s each on 16 vCPUs (AMD EPYC, Intel Xeon)."]}